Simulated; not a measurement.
{"formula": "Cs3CuCl5", "space_group": "Ibam", "property": "magnetic ground state among collinear orders", "method": {"name": "r²SCAN+rVV10", "program": "dft", "known_error": "On insulators without a U in our tests, it told rightly whether a magnet has a net moment or is an antiferromagnet in 124 of 135, missed measured ordered moments by 0.4 μB on average, and gave an order to 9 of 22 that really have none. Its competing phases and elements may have used any of our builds. Put on one zero, their energies agreed within 0.13 meV per atom in nine of ten, but about one magnetic run in fifty ended in another state."}, "notes": ["The moments are spins alone, and a site's is that within a sphere whose radius is about 0.4 of its atom's shortest bond.", "A label such as Cl2 counts that element's sites, in the structure's order.", "Without a U, the gap in r²SCAN+rVV10 of a compound with moments on an open d shell can be several times too narrow."], "caution": "Some of these results are doubtful; see the notes after them.", "values": {"magnetic_order": "ferromagnetic", "kind_of_order_is_decided_in_this_method": false, "net_moment_μB_per_formula_unit": 1.0, "magnetisation_T": 0.039, "site_moments_μB": {"Cu": 0.6, "Cl2": 0.07}, "list_of_orders_from_another_structure_or_filling": [{"order": "parallel spins", "energy_meV_per_magnetic_atom": 0}, {"order": "spins opposed in half of the Cu–Cu pairs at 6.40 Å and none at 7.31 Å", "energy_meV_per_magnetic_atom": 0.1}, {"order": "spins opposed in all of the Cu–Cu pairs at 6.40 Å and all at 7.31 Å", "energy_meV_per_magnetic_atom": 0.1}, {"order": "spins opposed in none of the Cu–Cu pairs at 6.40 Å and all at 7.31 Å", "energy_meV_per_magnetic_atom": 0.1}]}, "structure": {"cell": {"a": 8.971, "b": 9.137, "c": 14.613}, "sites": [["Cs", "4a", 0, 0, 0.25], ["Cs", "8j", 0.1674, 0.3391, 0], ["Cu", "4b", 0.5, 0, 0.25], ["Cl", "4c", 0, 0, 0], ["Cl", "16k", 0.1216, 0.349, 0.3446]], "relaxed_in": "r²SCAN+rVV10", "starting_structure": "a calculated one from the Alexandria database"}, "ground_state": {"method": "r²SCAN+rVV10", "program": "dft", "energy_above_hull_meV_per_atom": 24}, "notes_on_the_results": {"notes": ["By their coarse meshes of k-points, the list's energies can be several meV off.", "The runs in the list of orders had another structure, spin state or filling of the orbitals than the ground state, so their energies don't measure the coupling of its spins.", "The lowest orders that were compared lie within 1 meV per magnetic atom of each other, so in this method the crystal would order only below about 10 K, if at all, unless other pairs of spins couple more strongly.", "The crystal's relaxation began in space group I4/mcm with 18 atoms in the primitive cell, and didn't keep that symmetry.", "The magnetic order is undecided, since the lowest states are too close to rank with confidence. One of them has opposed spins and no net moment, and the values are for another.", "This is the lowest state found from 15 collinear starts. The list's distances and energies, per Cu, are from rougher runs with fewer k-points, on one structure close to the final one. With the two compared states relaxed and with the full k-points, the best other state (spins opposed in all of the pairs at 6.40 Å and all at 7.31 Å) lies 0.1 meV per Cu higher. In the rougher runs, an opposed order at +0.1 meV per Cu has a gap in r²SCAN+rVV10 that is 0.07 eV wider than parallel spins'. The list leaves out further states, from +0.2 up.", "The starting structure's symmetry leaves electrons in a partly filled degenerate level, so strains that split it were tried too, and led to this state.", "Parallel spins gain 193 meV per Cu on leaving the crystal's symmetry, under which the electrons share a degenerate level's orbitals equally. That comes from filling some of those orbitals rather than others, together with the distortion, and mostly from the filling if the atoms hardly move."]}}